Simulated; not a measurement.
{"formula": "Ca2MgZn3In4", "space_group": "P-4m2", "property": "optical response and colour of a metal", "method": {"name": "r²SCAN", "program": "dft", "known_error": "In our tests on 21 metals, its reflectance near 633 nm missed the measured one by 4 percentage points in the median, but by 19 to 28 in copper, TiN and AuAl₂, and in an earlier test by 38 in VN."}, "notes": ["The spectrum is that of independent particles, without local fields or spin–orbit coupling. The free electrons' damping isn't calculated, but taken as 0.1 eV. The transitions between bands are smeared by 0.1 eV, and their lifetimes, which would smooth peaks and dips, are left out.", "A reflectance is a flat surface's at normal incidence, and the colour is that of its mirror reflection in daylight. They and ε are means over polarisations. The film is free-standing and has that mean ε, and the sunlight is AM1.5G. The sphere is far smaller than the wavelength, and a value for a range is a mean over photon energy.", "The lowest plasmon is taken as the first energy at which ε₁ rises through zero with an ε₂ under 2, or under 5 if that zero is sharp. The strongest peak of energy loss can lie far higher. Over 8 eV ε₁ often grazes zero, so the plasmon can be many eV wide, and another zero could have counted. Its energy hasn't been tested against measurement."], "structure": {"cell": {"a": 4.362, "c": 12.234}, "sites": [["Ca", "2g", 0, 0.5, 0.2612], ["Mg", "1a", 0, 0, 0], ["Zn", "1b", 0.5, 0.5, 0], ["Zn", "2g", 0, 0.5, 0.6411], ["In", "1c", 0.5, 0.5, 0.5], ["In", "1d", 0, 0, 0.5], ["In", "2g", 0, 0.5, 0.8536]], "relaxed_in": "r²SCAN", "starting_structure": "a calculated one from the Alexandria database"}, "values": {"unscreened_plasma_energy_of_free_electrons_eV": 5.44, "least_unscreened_plasma_energy_over_polarisations_eV": 3.8, "polarisation_of_plasmon_and_onset": "across c", "lowest_plasmon_eV": 11.57, "interband_onset_eV": null, "reflectance_percent": {"450 nm": 60, "550 nm": 58, "633 nm": 61, "650 nm": 62}, "permittivity_at_633_nm": {"ε1": -5.4, "ε2": 24}, "interband_ε2": {"0.5 eV": 29, "0.75 eV": 22, "1 eV": 20, "1.25 eV": 19, "1.5 eV": 23, "2 eV": 23, "3 eV": 15, "5 eV": 3.9}, "plasmonic_quality_−ε1/ε2_at_633_nm": 0.22, "colour_CIELAB": {"L*": 81, "a*": 1, "b*": -1, "C*": 1}, "sunlight_absorbed_by_an_opaque_piece_percent": 37, "daylight_through_a_10_nm_film_percent": 20, "width_of_hyperbolic_range_eV": 0.0, "absorption_of_a_small_sphere_in_water_um2_per_um3": {"400 to 700 nm": 14, "700 to 1350 nm": 5.6}, "mean_interband_ε2_from_800_to_2500_nm": 22}, "ground_state": {"method": "r²SCAN", "program": "dft", "energy_above_hull_meV_per_atom": 88, "magnetic_order": "none"}, "notes_on_the_results": {"notes": ["The free electrons' plasma energy is 5.44 eV (6.1 across c and 3.8 along c). The plasmon is given for light polarised across c, where the crystal conducts best. That polarisation's ε₁ first rises through zero at 1.54 eV, but with an ε₂ of 19 that is too damped to count as a plasmon. The lowest zero that is sharp, or has little loss, is the plasmon at 11.57 eV.", "Up to 8 eV, the mean ε₂ of the transitions between bands has a local peak of 28 at 1.8 eV. For light polarised across c, the ε₂ of the transitions between bands is already over 1 at 0.3 eV, the lowest energy that is looked at, so no onset is given. A clear window, in which it stays under 1 just above the plasmon, is looked for only where the plasmon lies under 5 eV.", "The absorption of a small sphere of it in water has no strong, clear peak between 0.5 and 5 eV, but rises to 110 μm² per μm³ by 5 eV. The sphere's plasmon needs ε₁ near −3.5 and a small ε₂.", "From 0.83 eV to 1.53 eV, ε₁ is negative for one polarisation and positive for another. But to count as hyperbolic it has to be larger in size than ε₂ in both, and no such range is 0.05 eV wide. Within that stretch it comes nearest at 0.98 eV, where ε is −26 + 21i across c and 12 + 26i along c."]}, "run_times": {"this_property": ["r²SCAN single point with independent-particle optics (10 atoms, 256 k-points, 128-point k-mesh for the optics, 137 bands, k·p interpolation between the k-points): 3.0 min on 4 vCPUs (Intel Xeon)."]}}